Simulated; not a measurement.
{"formula": "MgGe4V2O12", "space_group": "P1", "property": "refractive index and optical absorption", "method": {"name": "r²SCAN+U by independent particles, moved to HSE06's gap, without excitons, local fields, phonons or spin–orbit coupling", "program": "dft", "known_error": "We have no test on magnets, and in our tests on 54 other crystals with direct gaps over 1.2 eV, it missed the refractive index measured below the gap by 3% on average."}, "notes": ["In a magnet one shift for all transitions is crude, and those within an ion's own shell, which colour many such crystals, are missing.", "The onsets share the error of HSE06's gap. In our tests on seven magnetic oxides of Ti or V, HSE06's gap was 0.9 to 2.2 eV wider than the measured one.", "The remaining notes are on the crystal's structure and ground state.", "In our tests on oxides, the gap in r²SCAN with a U missed measured ones by 0.5 eV on average, and was about as often too wide as too narrow.", "r²SCAN+U can choose the wrong magnetic order, or give one to a crystal that really has none.", "With a U, an order of the d orbitals can distort a crystal far more than it really does."], "caution": "Some of these results are doubtful; see the notes after them.", "structure": {"cell": {"a": 5.447, "b": 6.728, "c": 6.856, "alpha": 79.92, "beta": 73.41, "gamma": 72.31}, "sites": [["Mg", "1a", 0, 0, 0], ["Ge", "1a", 0.015, 0.5361, 0.8825], ["Ge", "1a", 0.5063, 0.3515, 0.0747], ["Ge", "1a", 0.5114, 0.9056, 0.6636], ["Ge", "1a", 0.9801, 0.1095, 0.4798], ["V", "1a", 0.4961, 0.8162, 0.187], ["V", "1a", 0.9892, 0.6307, 0.3668], ["O", "1a", 0.0114, 0.3475, 0.3502], ["O", "1a", 0.0859, 0.9258, 0.2951], ["O", "1a", 0.1583, 0.0299, 0.6712], ["O", "1a", 0.3501, 0.4173, 0.8725], ["O", "1a", 0.3938, 0.544, 0.2454], ["O", "1a", 0.4079, 0.8481, 0.9273], ["O", "1a", 0.583, 0.084, 0.1442], ["O", "1a", 0.6043, 0.7594, 0.451], ["O", "1a", 0.6507, 0.1177, 0.6049], ["O", "1a", 0.8545, 0.332, 0.9607], ["O", "1a", 0.9045, 0.7121, 0.0718], ["O", "1a", 0.9379, 0.6733, 0.6617]], "relaxed_in": "r²SCAN+U (U = 1 eV on V)", "starting_structure": "a calculated one from the Materials Project"}, "values": {"refractive_index_at_long_wavelengths": 1.82, "electronic_permittivity": 3.31, "refractive_index_at_589_nm": 1.85, "refractive_index_at_589_nm_by_polarisation": {"at 15° from a": 1.83, "at 21° from c": 1.85, "at 16° from b": 1.87}, "birefringence_at_long_wavelengths": 0.039, "birefringence_at_589_nm": 0.045, "abbe_number": 36, "onset_of_direct_absorption_at_1_per_μm_eV": 3.32, "onset_above_band_gap_eV": 0.08, "onset_of_direct_absorption_at_10_per_μm_eV": 5.6, "direct_absorption_at_589_nm_per_μm": 0, "efficiency_of_an_ideal_solar_cell_0.5_μm_thick_by_direct_absorption_percent": 1.3}, "ground_state": {"method": "r²SCAN+U", "program": "dft", "energy_above_hull_meV_per_atom": 43, "magnetic_order": "antiferromagnetic"}, "notes_on_the_results": {"notes": ["Every transition is moved up by 1.58 eV, which makes the least direct gap 3.32 eV, as in HSE06. The band gap in HSE06 is 3.24 eV, and without phonons nothing is absorbed between the two.", "The transition across r²SCAN+U's least direct gap is forbidden or nearly so: its Kane energy 2|p|²/m is under 0.01 eV. No transition at that point up to 3.0 eV higher has a mean Kane energy of 1 eV.", "Some polarisation reaches 1 per μm at 3.32 eV, but from 3.79 to 4.17 eV none does, and only at 4.58 eV do they all. The first polarisation lies at 47° from a and the last at 59° from c, 71° apart. In between, the strongest absorption falls back to 0.06 per μm, at 3.90 eV.", "Up to 10 eV, the mean ε₂, smoothed by 0.1 eV, has peaks of 1.3 at 5.9 eV and 3.5 at 8.5 eV.", "A weaker band lies below the main absorption, and the onset at 1 per μm may be either's.", "The remaining notes are on the crystal's structure and ground state.", "The crystal's relaxation began in space group C2 with 19 atoms in the primitive cell, and didn't keep that symmetry."]}, "run_times": {"this_property": ["HSE06 single point with band energies (38 atoms, 18 k-points, bands at 7 k-points, spin-polarised): 3.4 min on 16 vCPUs (AMD EPYC 9R45).", "r²SCAN+U single point with independent-particle optics (38 atoms, 100 k-points, 50-point k-mesh for the optics, 287 bands, k·p interpolation between the k-points, spin-polarised): 4.7 min on 16 vCPUs (AMD EPYC).", "r²SCAN+U single point with independent-particle optics (38 atoms, 100 k-points, 1 k-point for the optics, 72 empty bands, spin-polarised): 11 min on 16 vCPUs (AMD EPYC).", "Together these used 5.2 vCPU-hours."]}}